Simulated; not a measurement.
{"formula": "BaPdZrSe3", "space_group": "P2_1/m", "property": "orbital make-up of the electronic states", "method": {"name": "r²SCAN+rVV10, with Löwdin's projections of the states", "program": "our DFT code", "known_error": "In our tests on 61 crystals, our DFT code and VASP agreed within 0.05 eV on a centre and 1 point on a share nine times in ten, but another choice of orbitals often changes a share by 10 to 60% of itself, and typically moves a centre by 0.1 eV, or by 0.3 for an early metal's d and 0.7 for a metal's p."}, "notes": ["Our DFT code projects the states on free atoms' orbitals, made orthogonal by Löwdin's method, and our own script averages over energy, so counts and shares are approximate.", "A shell's centre is the mean energy of the middle 80% of its filled states, over all its element's atoms, and its marks are the means around their 10% and 90% points. Its count includes its share of the bonds, so a formally empty shell has one too.", "Energies are from the Fermi level, and states are counted down to −12 eV, or −17 for Ba 5p, Zr 4d and Se 4p. A shell may have gaps between its marks, so its centre is a mean and needn't be a level. Weight in a distant band can pull a mark far out, and the centre too.", "Densities of states are of both spins, and are converged to about 5%, except beside narrow peaks and in dips. Those at the Fermi level are averaged over about 0.1 eV, so beside a steep edge they take in its tail.", "The rest of the states lies in shells that aren't named, such as most elements' outer s, or in no orbital, as between the atoms. Most metals' empty p shells aren't projected on, so their neighbours' counts and shares take in part of that weight.", "The empty d shell of Ba is projected on for the shares, and not for the counts.", "The d shell of Ba is wide enough to take in part of the neighbours' states, so its weight at the Fermi level can be too high.", "These states are calculated without spin–orbit coupling, which would split Ba 5p and Se 4p."], "caution": "The crystal's structure or ground state is in some doubt; see the notes after the results.", "structure": {"cell": {"a": 7.977, "b": 3.989, "c": 9.768, "beta": 109.72}, "sites": [["Ba", "2e", 0.2513, 0.25, 0.2874], ["Pd", "2e", 0.0807, 0.25, 0.6142], ["Zr", "2e", 0.7071, 0.25, 0.1746], ["Se", "2e", 0.0844, 0.25, 0.8707], ["Se", "2e", 0.551, 0.25, 0.8708], ["Se", "2e", 0.728, 0.25, 0.4467]], "relaxed_in": "r²SCAN+rVV10", "starting_structure": "a calculated one from the Alexandria database"}, "values": {"filled_shells": {"Ba 5p": {"electrons_per_atom": 6.0, "centre_eV": -13.6, "lower_mark_eV": -14.5, "upper_mark_eV": -12.8}, "Pd 4d": {"electrons_per_atom": 9.3, "centre_eV": -2.58, "lower_mark_eV": -4.5, "upper_mark_eV": -0.9}, "Zr 4d": {"electrons_per_atom": 2.8, "centre_eV": null, "lower_mark_eV": null, "upper_mark_eV": -1.3}, "Se 4p": {"electrons_per_atom": 4.8, "centre_eV": -3.51, "lower_mark_eV": -5.1, "upper_mark_eV": -1.4}}, "states_at_the_fermi_level_per_eV_per_atom": 0.055, "mean_states_per_eV_per_atom_in_ranges_from_the_fermi_level": {"−1.5 to 0 eV": 0.43, "−0.3 to 0 eV": 0.12, "0 to 0.3 eV": 0.041, "0 to 1.5 eV": 0.27}, "shares_at_the_fermi_level_percent": {"Se 4p": 39, "Pd 4d": 31, "Zr 4d": 20, "Ba 5d": 8, "the rest": 3}, "states_at_the_fermi_level_per_eV_per_atom_of_its_element": {"Ba 5d": 0.026, "Pd 4d": 0.1, "Zr 4d": 0.066, "Se 4p": 0.043}}, "ground_state": {"method": "r²SCAN+rVV10", "program": "our DFT code", "energy_above_hull_meV_per_atom": 22, "magnetic_order": "none"}, "notes_on_the_results": {"notes": ["Part of Zr 4d lies far down, among the s bands, which pull its lower mark down to −9.0 eV, and can pull its centre too, which comes out at −3.47 eV, so neither is given as a value.", "Within 1.5 eV of the Fermi level the density of states, per eV and atom and averaged over about 0.1 eV, is highest (1.02) at −0.95 eV. It stays above half of that from −1.18 to −0.68 eV. Within 1.5 eV of the Fermi level it is lowest (0.036) at +0.10 eV.", "The remaining notes are on the crystal's structure and ground state.", "The ground state's bands, in r²SCAN+rVV10, touch or overlap only slightly, and that functional can close a real gap."]}, "run_times": {"this_property": ["Our DFT code, r²SCAN+rVV10 single point with density of states, 2 runs (12 atoms, 180 k-points, 1,071-point k-mesh for the density of states): 57 to 59 s each on 16 vCPUs (AMD EPYC).", "Of these, the runs added for the analysis of the shells (methods run: r²SCAN+rVV10) used 15 vCPU-minutes.", "Of these, the runs added for the analysis of the Fermi level (methods run: r²SCAN+rVV10) used 16 vCPU-minutes.", "A calculation may also rest on runs that weren't added for it."]}}